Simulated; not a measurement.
{"material": "amorphous SiO₂/largely crystalline HfO₂ with an oxide layer of 75% Y and 25% Rb", "family": "dipole layers between amorphous silica and largely crystalline hafnia", "design": {"dopant": "Y", "codopant": "Rb", "share": 25}, "added_cations_1e14_per_cm2": {"Rb": 1.81, "Y": 5.44}, "method": "Learned potentials made this structure. NEP89 quenched the two films, and PET-MAD relaxed them, and then, with every mass set to 25 u, melted the middle of the stack at 5000 K, held it at 3200 K for 4.5 ps, cooled it to 1400 K in 9 ps and then to 100 K, and relaxed it. r²SCAN at 500 eV (PAW, Γ point, dipole correction) then relaxed it for up to 12 steps, towards 0.12 eV/Å. Atoms tagged 0 stayed where the potentials put them, and those tagged 2 moved as one body. The undoped stacks' and crystalline oxides' values were calculated beforehand in the DFT code, with the same PAW files. A threshold shift is the vacuum step of a blank, which is the same stack with a layer of HfO₂, less this stack's.", "check_against_measurements": "This method missed its check: for six elements, differences between mean shifts were 0.32 V off, where 0.25 was allowed and predicting no change gives 0.44. That supports a large change's direction, and not its size. The other quantities are unchecked. No measured shift was compared for Rb. Measured with Y alone, in other stacks: −0.14 V for 0.1 nm of its oxide, and −0.22 V for 0.7 nm (Zheng et al., IEEE Transactions on Electron Devices, 2022).", "limits": "There is no silicon channel, gate metal or fixed charge, and the layer was put at the interface by hand. The potentials have no explicit long-range electrostatics. PET-MAD's energies favour large dipoles more than r²SCAN's do, so it probably exaggerates differences between layers. The slab's free faces can set its gap. The melt's height is fixed by an assumed volume for each oxide, which the added thickness mostly repeats.", "note": "This is one small glass. Its step scatters from glass to glass by 0.6 to 1.2 V, depending on the layer, so only the mean of many is a prediction. A state's shares are as the DFT code divides it among the atoms, and another division would give other shares.", "zero_of_the_shifts": "The blank only adds HfO₂ to HfO₂, which should shift nothing, yet its vacuum step lies 0.26 ± 0.05 V from that of the stack with no layer, for an unknown cause. So the zero of these shifts is unsure by about that much, and those from the blank were mostly more negative than the measured ones.", "threshold_shift_of_all_cells_V": {"mean": -1.014, "standard_error": 0.09, "cells": 125, "mean_from_the_stack_with_no_layer": -0.749}, "r2SCAN": {"vacuum_step_hafnia_less_silica_eV": 0.607, "slab_gap_eV": 3.625, "highest_filled_state_shares": {"O": 0.95, "Si": 0.0, "Hf": 0.04, "Y": 0.0, "Rb": 0.0}, "lowest_empty_state_shares": {"O": 0.66, "Si": 0.28, "Hf": 0.02, "Y": 0.02, "Rb": 0.02}, "threshold_shift_V": -2.024, "largest_force_left_eV_per_angstrom": 0.069, "dopants": {"Rb": {"effective_coordination_number": 6.53, "oxygen_bond_angstrom": 2.901, "share_of_its_oxygens_on_Si": 0.93, "share_of_its_oxygens_on_Hf": 0.21}, "Y": {"effective_coordination_number": 5.09, "oxygen_bond_angstrom": 2.255, "share_of_its_oxygens_on_Si": 0.56, "share_of_its_oxygens_on_Hf": 0.56}}, "Si_O_Si_bridges": 40, "oxygens_on_one_Si": 16, "O_O_bonds": 0}, "structure_from_the_learned_potentials": {"cell_angstrom": [10.5, 10.5, 29.0], "elements": "O O O O O O Si O O O O O Si Si O O Si O O Si O O Si Si O O O Si O Si Si O O O O O Si O O O Si O O Si Si Si O Si Si Si Si Si O O Si Si O O O O O Si O O Si O O O O O O O Hf O Hf Hf O Hf Hf Hf O Hf O O O O O O O Hf Hf O Hf Hf O O O O Hf O O O Hf O O O O Hf O O O O O Hf O O O Hf Hf Hf O Hf O O O Hf Hf O O O O O O O O O O Hf Hf O O O Hf O Y Rb O O O Y O O Rb Y O O O Y Y O O Y", "tags": "110111010000111101000011111101010110011010100010111110011111100110000001211121212222122121212111212211212112111221112111122221221122122221211122111111111111111111", "positions_angstrom": [[10.173, 6.046, 11.847], [1.106, 1.416, 14.236], [5.738, 10.232, 6.134], [3.921, 0.118, 10.698], [3.533, 8.428, 12.187], [4.959, 2.259, 9.591], [6.43, 6.566, 7.362], [2.079, 6.536, 11.572], [1.25, 0.537, 7.247], [0.655, 1.933, 5.127], [3.642, 8.702, 6.572], [6.142, 5.999, 8.884], [8.452, 4.521, 15.205], [5.185, 6.909, 9.834], [10.045, 1.41, 8.975], [5.752, 9.579, 12.554], [0.728, 7.141, 7.763], [2.274, 1.794, 9.326], [9.621, 7.134, 5.217], [8.644, 1.46, 8.102], [10.139, 5.967, 7.521], [3.02, 0.403, 5.454], [3.552, 6.784, 12.21], [8.129, 1.393, 12.105], [8.228, 8.832, 11.895], [8.792, 2.808, 12.485], [0.321, 8.615, 11.598], [4.204, 9.921, 16.364], [0.461, 9.756, 5.022], [6.691, 8.358, 11.909], [0.999, 1.764, 8.284], [4.555, 6.139, 11.094], [2.16, 6.698, 7.111], [0.752, 7.208, 9.415], [9.437, 4.824, 13.919], [4.944, 6.432, 6.648], [1.363, 0.512, 5.631], [7.595, 2.485, 8.822], [9.536, 0.518, 11.829], [7.773, 0.113, 7.875], [3.818, 1.121, 9.416], [8.379, 9.39, 5.705], [0.034, 7.11, 14.321], [7.14, 9.61, 6.762], [4.124, 10.233, 6.512], [3.674, 7.267, 7.283], [6.643, 3.9, 10.868], [10.28, 2.947, 6.112], [0.682, 7.128, 11.034], [9.654, 9.443, 12.363], [2.711, 1.19, 14.484], [0.22, 5.752, 13.516], [3.956, 6.262, 13.674], [0.056, 8.493, 7.168], [9.87, 8.713, 5.715], [6.513, 2.554, 10.04], [7.68, 0.834, 13.577], [3.434, 0.353, 13.243], [7.041, 4.74, 14.418], [6.964, 1.781, 18.307], [6.976, 1.282, 11.0], [9.252, 5.818, 6.164], [8.962, 2.128, 6.65], [6.082, 8.142, 10.411], [4.166, 9.907, 12.157], [9.746, 4.379, 5.521], [3.961, 7.389, 8.878], [6.796, 8.162, 7.426], [7.65, 5.815, 6.57], [4.055, 0.388, 8.005], [0.745, 3.134, 7.427], [3.434, 2.561, 14.74], [5.174, 6.68, 22.448], [4.904, 5.588, 16.33], [5.432, 0.421, 18.733], [8.516, 5.505, 18.62], [5.173, 2.796, 23.922], [6.783, 8.18, 19.784], [3.423, 4.092, 23.552], [9.621, 1.231, 14.364], [1.674, 2.796, 23.924], [6.925, 9.343, 23.549], [10.424, 0.313, 22.163], [6.923, 2.842, 21.967], [0.155, 8.956, 17.867], [5.176, 8.048, 23.919], [5.173, 10.488, 23.974], [3.574, 1.478, 18.468], [3.422, 2.841, 21.967], [1.853, 5.569, 18.343], [3.424, 9.342, 23.549], [7.024, 9.616, 18.483], [6.921, 4.092, 23.552], [10.368, 2.847, 19.883], [5.071, 9.436, 20.114], [3.439, 4.23, 18.074], [3.424, 0.314, 22.16], [7.658, 8.122, 15.461], [8.672, 6.678, 22.449], [10.427, 8.092, 21.963], [1.782, 9.323, 19.944], [8.633, 1.807, 20.353], [10.424, 9.34, 23.55], [1.62, 1.656, 20.308], [3.425, 5.565, 22.162], [10.378, 1.389, 18.314], [5.309, 1.675, 20.346], [1.673, 6.678, 22.447], [1.513, 4.087, 19.696], [9.55, 3.707, 18.122], [8.67, 5.6, 16.372], [8.674, 8.047, 23.92], [8.673, 10.489, 23.978], [6.919, 3.117, 19.924], [5.393, 0.503, 16.555], [6.865, 6.811, 18.304], [10.425, 2.84, 21.97], [8.727, 1.997, 17.438], [0.13, 8.03, 19.681], [3.371, 2.975, 19.761], [8.821, 2.95, 15.545], [5.175, 1.429, 22.449], [3.425, 8.091, 21.965], [1.673, 5.238, 23.975], [5.173, 5.238, 23.976], [5.147, 5.492, 18.385], [1.674, 1.428, 22.451], [8.675, 2.797, 23.924], [10.368, 6.448, 18.347], [5.086, 4.159, 20.001], [8.67, 5.238, 23.978], [6.922, 5.564, 22.162], [1.688, 6.822, 20.241], [6.927, 8.093, 21.964], [1.673, 8.046, 23.918], [6.926, 0.316, 22.161], [1.675, 10.487, 23.977], [3.478, 8.208, 19.837], [10.423, 4.092, 23.553], [3.442, 6.839, 18.344], [5.162, 6.871, 20.259], [8.686, 7.314, 20.156], [8.676, 1.429, 22.452], [10.421, 5.564, 22.164], [9.621, 7.676, 16.224], [1.155, 2.969, 11.703], [9.88, 9.705, 13.938], [6.697, 6.96, 12.713], [1.603, 5.543, 16.417], [5.965, 6.758, 14.941], [1.534, 4.887, 13.626], [2.822, 0.127, 15.771], [2.297, 7.964, 15.189], [6.915, 10.062, 15.254], [3.756, 9.444, 17.85], [8.872, 0.481, 16.036], [6.88, 4.321, 18.215], [7.776, 4.927, 12.313], [3.141, 4.634, 15.259], [8.57, 4.434, 20.293], [4.885, 8.83, 15.377], [1.706, 0.266, 18.392]]}, "structure_after_r2SCAN": {"cell_angstrom": [10.5, 10.5, 29.0], "elements": "O O O O O O Si O O O O O Si Si O O Si O O Si O O Si Si O O O Si O Si Si O O O O O Si O O O Si O O Si Si Si O Si Si Si Si Si O O Si Si O O O O O Si O O Si O O O O O O O Hf O Hf Hf O Hf Hf Hf O Hf O O O O O O O Hf Hf O Hf Hf O O O O Hf O O O Hf O O O O Hf O O O O O Hf O O O Hf Hf Hf O Hf O O O Hf Hf O O O O O O O O O O Hf Hf O O O Hf O Y Rb O O O Y O O Rb Y O O O Y Y O O Y", "tags": "110111010000111101000011111101010110011010100010111110011111100110000001211121212222122121212111212211212112111221112111122221221122122221211122111111111111111111", "positions_angstrom": [[10.12, 6.087, 11.738], [1.006, 1.557, 14.117], [5.738, 10.232, 6.134], [3.95, 0.207, 10.67], [3.55, 8.522, 12.1], [4.945, 2.329, 9.47], [6.43, 6.566, 7.362], [2.053, 6.639, 11.555], [1.25, 0.537, 7.247], [0.655, 1.933, 5.127], [3.642, 8.702, 6.572], [6.142, 5.999, 8.884], [8.262, 4.591, 15.103], [5.19, 6.929, 9.833], [10.046, 1.401, 8.955], [5.746, 9.685, 12.542], [0.728, 7.141, 7.763], [2.277, 1.827, 9.299], [9.621, 7.134, 5.217], [8.644, 1.46, 8.102], [10.139, 5.967, 7.521], [3.02, 0.403, 5.454], [3.532, 6.87, 12.178], [8.162, 1.511, 11.955], [8.197, 8.904, 11.826], [8.778, 2.964, 12.199], [0.286, 8.689, 11.527], [4.036, 10.024, 16.233], [0.461, 9.756, 5.022], [6.666, 8.441, 11.88], [0.999, 1.764, 8.284], [4.533, 6.174, 11.085], [2.16, 6.698, 7.111], [0.752, 7.239, 9.388], [9.297, 4.874, 13.847], [4.944, 6.432, 6.648], [1.363, 0.512, 5.631], [7.6, 2.515, 8.772], [9.49, 0.572, 11.624], [7.773, 0.113, 7.875], [3.823, 1.177, 9.384], [8.379, 9.39, 5.705], [-0.227, 7.232, 14.111], [7.14, 9.61, 6.762], [4.124, 10.233, 6.512], [3.674, 7.267, 7.283], [6.555, 3.983, 10.747], [10.28, 2.947, 6.112], [0.645, 7.186, 11.008], [9.617, 9.55, 12.267], [2.61, 1.364, 14.389], [0.057, 5.83, 13.437], [3.875, 6.371, 13.649], [0.056, 8.493, 7.168], [9.87, 8.713, 5.715], [6.484, 2.613, 9.966], [7.714, 1.004, 13.452], [3.387, 0.477, 13.185], [6.876, 4.761, 14.269], [6.59, 2.107, 18.102], [6.927, 1.352, 10.932], [9.252, 5.818, 6.164], [8.962, 2.128, 6.65], [6.059, 8.194, 10.378], [4.156, 10.015, 12.136], [9.746, 4.379, 5.521], [3.961, 7.389, 8.878], [6.796, 8.162, 7.426], [7.65, 5.815, 6.57], [4.055, 0.388, 8.005], [0.745, 3.134, 7.427], [3.283, 2.763, 14.622], [4.876, 6.925, 22.263], [4.71, 5.778, 16.232], [5.172, 0.674, 18.58], [8.203, 5.738, 18.486], [4.876, 3.041, 23.737], [6.525, 8.449, 19.623], [3.126, 4.337, 23.367], [9.526, 1.327, 14.398], [1.376, 3.042, 23.739], [6.627, 9.588, 23.364], [10.126, 0.558, 21.978], [6.626, 3.087, 21.782], [-0.032, 9.15, 17.669], [4.878, 8.293, 23.734], [4.876, 10.733, 23.789], [3.314, 1.726, 18.255], [3.124, 3.086, 21.782], [1.558, 5.87, 18.174], [3.126, 9.588, 23.364], [6.863, 9.963, 18.44], [6.624, 4.337, 23.367], [10.111, 3.08, 19.71], [4.806, 9.693, 19.96], [3.087, 4.488, 17.823], [3.126, 0.559, 21.975], [7.55, 8.312, 15.318], [8.374, 6.923, 22.265], [10.13, 8.338, 21.778], [1.504, 9.57, 19.78], [8.334, 2.031, 20.075], [10.126, 9.585, 23.366], [1.365, 1.907, 20.125], [3.127, 5.81, 21.978], [10.197, 1.608, 18.157], [5.003, 1.932, 20.169], [1.376, 6.923, 22.262], [1.202, 4.345, 19.486], [9.17, 3.867, 17.983], [8.369, 5.752, 16.206], [8.376, 8.292, 23.736], [8.376, 10.734, 23.794], [6.602, 3.378, 19.75], [5.219, 0.617, 16.386], [6.567, 7.107, 18.113], [10.127, 3.085, 21.785], [8.446, 2.072, 17.41], [-0.151, 8.287, 19.51], [3.051, 3.208, 19.559], [8.634, 3.04, 15.491], [4.877, 1.674, 22.264], [3.127, 8.336, 21.78], [1.376, 5.483, 23.79], [4.876, 5.483, 23.791], [4.849, 5.771, 18.271], [1.376, 1.673, 22.266], [8.377, 3.043, 23.739], [10.052, 6.673, 18.183], [4.725, 4.408, 19.822], [8.372, 5.483, 23.793], [6.625, 5.809, 21.977], [1.382, 7.07, 20.046], [6.63, 8.338, 21.779], [1.376, 8.292, 23.733], [6.628, 0.561, 21.976], [1.377, 10.733, 23.792], [3.216, 8.47, 19.684], [10.125, 4.337, 23.368], [3.162, 7.093, 18.198], [4.883, 7.129, 20.088], [8.404, 7.55, 19.987], [8.378, 1.675, 22.268], [10.124, 5.81, 21.979], [9.528, 7.764, 16.094], [1.168, 3.144, 11.662], [9.858, 9.855, 13.831], [6.631, 7.057, 12.682], [1.328, 6.007, 16.233], [5.914, 6.848, 14.92], [1.392, 5.012, 13.596], [2.667, 0.276, 15.65], [2.043, 8.315, 14.636], [6.74, 10.188, 15.064], [3.56, 9.638, 17.73], [8.664, 0.571, 15.975], [6.556, 4.621, 18.108], [7.66, 4.994, 12.213], [2.94, 4.839, 15.288], [8.262, 4.692, 20.151], [4.706, 8.916, 15.266], [1.483, 0.459, 18.184]]}, "run_times": ["melt and quench of 2 cells with the learned potential PET-MAD, 64 runs (162 atoms): 2,376 to 4,956 s each on 4 vCPUs (AMD EPYC, Intel Xeon).", "r²SCAN relaxation, 126 runs (162 atoms): 130 to 880 s each on 16 vCPUs (AMD EPYC, Intel Xeon).", "HSE06 single point, 4 runs (162 atoms): 788 to 1,684 s each on 16 vCPUs (Intel Xeon)."]}